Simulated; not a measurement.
{"formula": "Mg2TiO4", "space_group": "P4_122", "property": "thermal expansion", "method": {"name": "the quasi-harmonic approximation to first order (Grüneisen's relation), by finite displacements in r²SCAN", "program": "The DFT code for the forces and stresses, with our own scripts for the phonons and their sums", "known_error": "In our test of r²SCAN on 31 insulators without moments, mostly simple and all bonded in three dimensions, the mean coefficient near 300 K was typically 9% from the measured one, and nine in ten were within 20%, while the seven whose axes were compared, all uniaxial, were typically 1 × 10⁻⁶/K off along an axis and 4 at worst, which a crystal that expands more may exceed."}, "notes": ["The phonons are frozen waves at 3 special wavevectors, in supercells of up to 56 atoms, with the crystal pulled and pushed by up to 0.8%.", "The modes and the stiffness are kept as at 0 K, so above 300 K a real crystal's coefficient usually rises further than these do.", "The full quasi-harmonic approximation, which lets the crystal soften as it swells and here, as a simplification, takes each frequency as a straight line in the strain, tends to overshoot in insulators.", "The listed modes are at the volume of 0 K, and their Grüneisen parameters are for pressure from all sides. A single mode's is less sure than a group's, above all at a low frequency.", "Left out are defects, melting and other changes of phase, and any anharmonicity beyond the modes' shift with strain.", "A mean coefficient is over the directions, and at one temperature unless a range is named. The bulk moduli are Reuss's bound. Those at 0 and 300 K are the static lattice's at those temperatures' volumes, so they have only the softening that comes from swelling. The modes are grouped by frequency, and their Grüneisen parameters are weighted by heat capacity. Those, the thermal pressures and any compliances are at the volume of 0 K with zero-point motion, and the mean coefficient is the thermal pressure over three times the modulus there.", "The remaining notes are on the crystal's structure and ground state.", "In a wide-gap oxide of Ti, V, Nb, Ta, Mo or W, the gap in r²SCAN is typically 0 to 15% below the measured edge of absorption, by our tests."], "values": {"mean_linear_expansion_at_300_K_1e-6_per_K": 7.6, "expansion_by_axis_at_300_K_1e-6_per_K": {"a": 7.2, "b": 7.2, "c": 8.3}, "thermal_pressure_by_axis_at_300_K_MPa_per_K": {"a": 3.5, "b": 3.5, "c": 3.6}, "compliances_at_0_K_per_TPa": {"S11 + S12": 4.8, "S13": -2.69, "S33": 7.64}, "mean_linear_expansion_by_temperature_1e-6_per_K": {"100 K": 1.7, "200 K": 5.5, "300 K": 7.6, "400 K": 8.7, "500 K": 9.3, "700 K": 9.9, "1000 K": 10.2, "1300 K": 10.3}, "mean_linear_expansion_from_300_to_1000_K_1e-6_per_K": 9.5, "fully_quasi_harmonic_expansion_at_300_K_1e-6_per_K": 7.8, "mean_gruneisen_parameter_at_300_K": 1.25, "mean_frequency_by_third_of_the_modes_cm-1": {"lowest": 225, "middle": 388, "highest": 583}, "gruneisen_parameter_by_third_of_the_modes": {"lowest": 1.0, "middle": 1.5, "highest": 1.3}, "part_of_mean_expansion_by_third_of_the_modes_1e-6_per_K": {"lowest": 2.4, "middle": 3.2, "highest": 2.0}, "thermal_pressure_at_300_K_MPa_per_K": 3.5, "zero_point_swelling_percent_of_volume": 0.93, "volume_at_300_K_Å3_per_atom": 10.85, "density_at_300_K_g_per_cm3": 3.51, "static_bulk_modulus_GPa": 160, "bulk_modulus_at_0_K_GPa": 155, "bulk_modulus_at_300_K_GPa": 153, "heat_capacity_at_constant_pressure_at_300_K_J_per_K_mol_atoms": 18.5, "specific_heat_at_300_K_J_per_g_K": 0.805, "calculated_wavevectors": [{"at": "Z", "percent_of_zone": 25.0, "modes_as_cm-1_and_gruneisen_parameter": [[98, 0.5], [98, 0.5], [103, 0.2], [103, 0.2], [147, 1.3], [147, 1.3], [150, 1.2], [150, 1.2], [175, 0.62], [175, 0.62], [207, 0.68], [207, 0.68], [234, 0.85], [234, 0.85], [245, 1.31], [245, 1.31], [251, 1.23], [251, 1.23], [259, 1.07], [259, 1.07], [275, 0.77], [275, 0.77], [278, 1.16], [278, 1.16], [294, 0.99], [294, 0.99], [302, 1.58], [302, 1.58], [309, 1.17], [309, 1.17], [332, 1.77], [332, 1.77], [350, 2.24], [350, 2.24], [364, 1.28], [364, 1.28], [369, 1.97], [369, 1.97], [378, 1.4], [378, 1.4], [389, 1.66], [389, 1.66], [394, 1.4], [394, 1.4], [403, 1.86], [403, 1.86], [420, 1.26], [420, 1.26], [426, 1.87], [426, 1.87], [449, 1.25], [449, 1.25], [458, 1.42], [458, 1.42], [474, 1.68], [474, 1.68], [475, 0.98], [475, 0.98], [483, 0.95], [483, 0.95], [498, 1.94], [498, 1.94], [518, 1.62], [518, 1.62], [546, 1.32], [546, 1.32], [549, 1.57], [549, 1.57], [562, 1.14], [562, 1.14], [572, 1.46], [572, 1.46], [577, 1.43], [577, 1.43], [617, 1.09], [617, 1.09], [633, 1.29], [633, 1.29], [684, 0.96], [684, 0.96], [707, 0.95], [707, 0.95], [736, 0.93], [736, 0.93]]}, {"at": "R", "percent_of_zone": 50.0, "modes_as_cm-1_and_gruneisen_parameter": [[112, 0.1], [112, 0.1], [116, 0.5], [116, 0.5], [138, 1.1], [138, 1.1], [169, 0.8], [169, 0.8], [182, 0.23], [182, 0.23], [224, 0.94], [224, 0.94], [233, 0.94], [233, 0.94], [244, 0.94], [244, 0.94], [261, 1.58], [261, 1.58], [277, 1.21], [277, 1.21], [289, 1.47], [289, 1.47], [291, 1.13], [291, 1.13], [305, 1.21], [305, 1.21], [315, 1.42], [315, 1.42], [318, 1.42], [318, 1.42], [333, 1.46], [333, 1.46], [339, 1.9], [339, 1.9], [348, 1.28], [348, 1.28], [350, 1.88], [350, 1.88], [368, 2.1], [368, 2.1], [387, 1.48], [387, 1.48], [390, 1.55], [390, 1.55], [401, 1.68], [401, 1.68], [406, 1.55], [406, 1.55], [422, 1.28], [422, 1.28], [435, 1.54], [435, 1.54], [448, 1.29], [448, 1.29], [465, 1.03], [465, 1.03], [484, 1.14], [484, 1.14], [490, 1.48], [490, 1.48], [506, 1.78], [506, 1.78], [516, 1.47], [516, 1.47], [535, 1.16], [535, 1.16], [539, 1.78], [539, 1.78], [558, 1.53], [558, 1.53], [578, 1.47], [578, 1.47], [579, 1.19], [579, 1.19], [599, 1.36], [599, 1.36], [640, 1.16], [640, 1.16], [678, 0.92], [678, 0.92], [721, 1.0], [721, 1.0], [749, 0.91], [749, 0.91]]}, {"at": "A", "percent_of_zone": 25.0, "modes_as_cm-1_and_gruneisen_parameter": [[147, 0.9], [147, 0.9], [154, 2.0], [154, 2.0], [167, 0.1], [167, 0.1], [188, 0.11], [188, 0.11], [195, 0.26], [195, 0.26], [204, 0.8], [204, 0.8], [238, 0.98], [238, 0.98], [242, 1.08], [242, 1.08], [276, 1.3], [276, 1.3], [278, 1.55], [278, 1.55], [287, 1.04], [287, 1.04], [287, 1.39], [287, 1.39], [305, 1.54], [305, 1.54], [310, 1.25], [310, 1.25], [315, 1.82], [315, 1.82], [336, 1.9], [336, 1.9], [342, 1.38], [342, 1.38], [348, 1.48], [348, 1.48], [348, 1.75], [348, 1.75], [351, 1.99], [351, 1.99], [394, 1.75], [394, 1.75], [403, 1.58], [403, 1.58], [406, 1.81], [406, 1.81], [407, 1.43], [407, 1.43], [424, 1.14], [424, 1.14], [431, 1.0], [431, 1.0], [450, 1.09], [450, 1.09], [460, 1.04], [460, 1.04], [470, 1.47], [470, 1.47], [472, 1.24], [472, 1.24], [504, 1.42], [504, 1.42], [516, 1.86], [516, 1.86], [539, 1.73], [539, 1.73], [546, 1.41], [546, 1.41], [553, 1.72], [553, 1.72], [579, 1.47], [579, 1.47], [596, 1.38], [596, 1.38], [606, 1.19], [606, 1.19], [660, 1.1], [660, 1.1], [675, 0.93], [675, 0.93], [692, 0.87], [692, 0.87], [739, 0.97], [739, 0.97]]}]}, "measured": ["Measured on Mg2TiO4 (alloy, Fd-3m): bulk modulus 175 GPa (synchrotron XRD in diamond-anvil cell to 14.9 GPa).", "Measured on Mg2TiO4 (cubic inverse spinel, Fd-3m): bulk modulus 148 GPa (powder, 300 K, high-pressure XRD).", "Measured: density 3.52 g/cm³ (tetragonal).", "Measured on Mg2TiO4 (Fd-3m): heat capacity 30.72 cal/(mol K) (298 K).", "Measured on Mg2TiO4 (Fd-3m): heat capacity 30.75 cal/(mol K) (298 K).", "Measured on Mg2TiO4 (Fd-3m): heat capacity 129 J/(mol K) (298 K).", "Measured on Mg2TiO4 (Fd-3m): linear thermal expansion coefficient 10.1 10⁻⁶/K (298 to 773 K).", "Measured on Mg2TiO4 (qandilite, Fd-3m): linear thermal expansion coefficient 9.2 10⁻⁶/K (powder, 298 K, 25 C term of polynomial fit to lattice parameters over 25-890 C, high-temperature neutron diffraction).", "Measured on Mg2TiO4 (qandilite, Fd-3m): linear thermal expansion coefficient 8.3 10⁻⁶/K (powder, 298 K, 25 C term of polynomial fit to lattice parameters over 25-890 C, high-temperature XRD).", "Measured on Mg2TiO4 (alloy, Fd-3m): linear thermal expansion coefficient 8.1 10⁻⁶/K (298 to 473 K, high-temperature XRD).", "Measured on Mg2TiO4 (Fd-3m): linear thermal expansion coefficient 8.3 10⁻⁶/K (298 K).", "Measured on Mg2TiO4 (Fd-3m): linear thermal expansion coefficient 10.97 10⁻⁶/K (298 to 1273 K)."], "structure": {"cell": {"a": 5.978, "c": 8.396}, "sites": [["Mg", "4a", 0, 0.2485, 0], ["Mg", "4c", 0.2521, 0.2521, 0.375], ["Ti", "4b", 0.5, 0.2365, 0], ["O", "8d", 0.0266, 0.2627, 0.7523], ["O", "8d", 0.2607, 0.4831, 0.9834]], "relaxed_in": "r²SCAN", "starting_structure": "a calculated one from the Materials Cloud three-dimensional crystals database, as copied in the data set Massive Atomic Diversity"}, "ground_state": {"method": "r²SCAN", "program": "dft", "energy_above_hull_meV_per_atom": 5, "magnetic_order": "none"}, "notes_on_the_results": {"notes": ["As a check, a set that samples the zone more coarsely (2 special wavevectors, in supercells of up to 56 atoms) gives a mean coefficient of 7.6 × 10⁻⁶/K and a mean Grüneisen parameter of 1.26, both at 300 K. Along an axis the two sets' coefficients differ by up to 0.2 × 10⁻⁶/K. Both sets were chosen by the learned potentials PET-OMAD and PET-MAD, which give 7.4 and 7.4 × 10⁻⁶/K for the mean coefficient at 300 K, on structures that the potentials relaxed and DFT didn't.", "In the coarser set of wavevectors, the Grüneisen parameters of the groups of modes differ by up to 0.02, and their mean frequencies by up to 2%.", "No mode at these wavevectors has a negative Grüneisen parameter.", "In DFT the crystal has no imaginary mode at the wavevectors that were calculated for these numbers, near the volume that zero-point motion gives it. It is stable throughout the zone in the learned potentials PET-OMAD, PET-MAD and PET-OMat, on structures that the potentials relaxed and DFT didn't.", "A separate calculation of its harmonic spectrum, by frozen waves, found no imaginary mode at its own wavevectors."]}, "run_times": {"this_property": ["The learned potential PET-OMAD, relaxation, and quasi-harmonic phonons in supercells (28-atom unit cell): 12 min on 4 vCPUs (AMD EPYC).", "The learned potential PET-MAD, relaxation, and quasi-harmonic phonons in supercells (28-atom unit cell): 10 min on 4 vCPUs (AMD EPYC).", "The learned potential PET-OMat, relaxation, and quasi-harmonic phonons in supercells (28-atom unit cell): 9.8 min on 4 vCPUs (AMD EPYC).", "r²SCAN single point, 28 runs (28 atoms, 72 k-points): 9 to 82 s each on 4 vCPUs, summing to 14 min.", "r²SCAN single point, 304 runs (56 atoms): from 11 s (16 k-points) to 48 s (3×3×3 k-mesh) on 16 vCPUs, summing to 1.8 h.", "Together these used 33 vCPU-hours."]}}